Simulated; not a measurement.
{"formula": "C26H24N2O10S2Zn", "space_group": "P-1", "property": "relaxed structure and formation energy", "method": {"name": "r²SCAN+rVV10", "program": "dft", "known_error": "On molecular and organic crystals with hydrogen in our tests, none with a Hubbard U, it put 14 formation energies 0.1 eV per atom below their measured enthalpies, and made volumes 5% too small, on average. Its competing phases and elements may have used any of our builds. Put on one zero, their energies agreed within 0.13 meV per atom in nine of ten, but about one magnetic run in fifty ended in another state."}, "notes": ["The hull is built from a list of measured and predicted phases of these elements, in the same method. Most of those were relaxed by a learned potential and then loosely by DFT, which in a few left the potential's cell as it was.", "The formation energy leaves out zero-point energy, which matters with so much hydrogen.", "The cohesive energy is relative to free atoms, and not to free molecules.", "An organic compound can lie far above the hull and still keep, since its bonds change only over high barriers.", "The groups are judged by their atoms' distances, and leave out bonds to metals.", "A label such as H1 counts that element's sites, in the structure's order.", "The formation energy is relative to N₂ molecules, H₂ molecules, hcp Zn, graphite, O₂ molecules and orthorhombic S₈.", "Our list of phases has no other structure of this formula, so none was compared.", "In a crystal of molecules, the gap in r²SCAN+rVV10 was typically 35 to 45% narrower than by G₀W₀ in our tests."], "values": {"formation_energy_eV_per_atom": -0.351, "energy_above_hull_meV_per_atom": 211, "cohesive_energy_eV_per_atom": 5.0, "band_gap_eV": 2.65, "gap_is_direct": false, "least_direct_gap_eV": 2.68, "density_g_per_cm3": 1.76, "volume_Å3_per_atom": 9.5, "magnetic_order": "none", "covalent_groups_of_non_metals_per_formula_unit": {"C11H6NO4": 2, "C2H6OS": 2}, "dimensions_of_bonding": 0, "is_polar": false, "nearest_neighbours_Å": {"H–O": 1.06, "H–C": 1.08, "C–O": 1.22, "N–C": 1.33, "C–C": 1.37, "O–S": 1.52, "Zn–O": 2.03}, "neighbours": {"N": "2 C at 1.33 and 1.36 Å (122° apart) and 1 Zn at 2.16 Å", "H1, H2, H3, H4, H6, H7, H8, H9, H10, H11 and H12": "1 C at 1.08 to 1.09 Å", "H5": "2 O at 1.06 and 1.36 Å (177° apart)", "Zn": "4 O (2 at 2.03 and 2 at 2.12 Å) and 2 N at 2.16 Å [ZnO₄N₂ octahedron, angles 76 to 104°]", "C1": "3 C (1 at 1.38, 1 at 1.43 and 1 at 1.52 Å)", "C2 and C5": "1 N at 1.33 to 1.36 Å and 2 C at 1.41 to 1.53 Å", "C3, C9, C10, C12 and C13": "1 H at 1.08 to 1.09 Å and 2 C at 1.37 to 1.41 Å (C–C–C 119 to 122°)", "C4 and C7": "2 O at 1.22 to 1.30 Å (121 to 122° apart) and 1 C at 1.52 to 1.53 Å", "C6": "3 C (1 at 1.40, 1 at 1.41 and 1 at 1.42 Å)", "C8 and C11": "3 H at 1.09 Å and 1 S at 1.79 Å", "O1": "1 C at 1.22 Å", "O2": "1 S at 1.52 Å and 1 Zn at 2.12 Å (S–O–Zn 124°)", "O3": "1 C at 1.26 Å and 1 Zn at 2.03 Å (C–O–Zn 114°)", "O4": "1 H at 1.06 Å and 1 C at 1.30 Å", "O5": "1 C at 1.25 Å and 1 H at 1.36 Å", "S": "1 O at 1.52 Å and 2 C at 1.79 Å"}, "lowest_mixture_of_other_formulas": [{"formula": "C", "share_of_atoms": 0.39}, {"formula": "H2O", "space_group": "R-3", "share_of_atoms": 0.339, "formation_energy_eV_per_atom": -1.067, "structure_is_from": "the Materials Project"}, {"formula": "(NH4)2CO3·H2O", "space_group": "Pnma", "share_of_atoms": 0.174, "formation_energy_eV_per_atom": -0.855, "structure_is_from": "OQMD"}, {"formula": "(NH4)2S5", "space_group": "P2_1/c", "share_of_atoms": 0.038, "formation_energy_eV_per_atom": -0.3, "structure_is_from": "the Materials Project"}, {"formula": "ZnS", "space_group": "F-43m", "share_of_atoms": 0.031, "formation_energy_eV_per_atom": -0.973, "structure_is_from": "the Materials Project"}, {"formula": "(NH4)2S", "space_group": "Fm-3m", "share_of_atoms": 0.028, "formation_energy_eV_per_atom": -0.377, "structure_is_from": "OQMD"}], "energy_above_that_mixture_meV_per_atom": 211}, "structure": {"cell": {"a": 8.229, "b": 8.876, "c": 8.975, "alpha": 77.23, "beta": 86.33, "gamma": 75.01}, "sites": [["N", "2i", 0.0429, 0.0508, 0.7556], ["H", "2i", 0.1297, 0.2432, 0.3422], ["H", "2i", 0.1565, 0.4655, 0.1105], ["H", "2i", 0.177, 0.49, 0.9062], ["H", "2i", 0.2404, 0.7685, 0.8664], ["H", "2i", 0.2892, 0.5519, 0.398], ["H", "2i", 0.2879, 0.2699, 0.7679], ["H", "2i", 0.361, 0.4397, 0.0246], ["H", "2i", 0.3606, 1.0007, 0.3256], ["H", "2i", 0.377, 0.064, 0.8596], ["H", "2i", 0.4669, 0.6177, 0.7207], ["H", "2i", 0.4834, 0.2133, 0.8707], ["H", "2i", 0.4718, 0.2678, 0.5463], ["Zn", "1a", 0, 0, 0], ["C", "2i", 0.0286, 0.7345, 0.4645], ["C", "2i", 0.0585, 0.8117, 0.3115], ["C", "2i", 0.1051, 0.1861, 0.4582], ["C", "2i", 0.1193, 0.5736, 0.558], ["C", "2i", 0.1712, 0.9703, 0.6783], ["C", "2i", 0.2056, 0.0359, 0.5238], ["C", "2i", 0.2093, 0.7581, 0.2095], ["C", "2i", 0.2339, 0.4263, 0.0162], ["C", "2i", 0.2686, 0.8184, 0.7494], ["C", "2i", 0.3363, 0.9486, 0.4435], ["C", "2i", 0.3611, 0.1888, 0.8641], ["C", "2i", 0.3945, 0.7361, 0.6679], ["C", "2i", 0.4289, 0.801, 0.5144], ["O", "2i", 0.058, 0.5207, 0.6799], ["O", "2i", 0.0681, 0.2126, 0.0098], ["O", "2i", 0.2219, 0.851, 0.0835], ["O", "2i", 0.2599, 0.4932, 0.5081], ["O", "2i", 0.3193, 0.631, 0.2547], ["S", "2i", 0.247, 0.2188, 0.0359]], "relaxed_in": "r²SCAN+rVV10", "before_relaxation": {"source": "a measured one from the Crystallography Open Database", "space_group": "P-1", "cell": {"a": 8.466, "b": 8.981, "c": 9.225, "alpha": 76.53, "beta": 85.01, "gamma": 74.04}, "sites": [["N", "2i", 0.0393, 0.0519, 0.7589], ["H", "2i", 0.1224, 0.2318, 0.3679], ["H", "2i", 0.1575, 0.4456, 0.1013], ["H", "2i", 0.1883, 0.473, 0.9282], ["H", "2i", 0.2438, 0.7769, 0.8489], ["H", "2i", 0.2719, 0.53, 0.4151], ["H", "2i", 0.3072, 0.2636, 0.7823], ["H", "2i", 0.3371, 0.4248, 0.0348], ["H", "2i", 0.3544, 0.9908, 0.352], ["H", "2i", 0.3818, 0.0829, 0.8504], ["H", "2i", 0.4523, 0.6417, 0.7156], ["H", "2i", 0.4695, 0.2085, 0.8724], ["H", "2i", 0.492, 0.2521, 0.5319], ["Zn", "1a", 0, 0, 0], ["C", "2i", 0.0325, 0.7363, 0.4586], ["C", "2i", 0.0604, 0.8115, 0.3076], ["C", "2i", 0.0993, 0.1844, 0.4654], ["C", "2i", 0.124, 0.576, 0.5526], ["C", "2i", 0.1666, 0.9716, 0.6803], ["C", "2i", 0.1992, 0.0358, 0.5294], ["C", "2i", 0.2069, 0.7563, 0.2043], ["C", "2i", 0.2307, 0.4111, 0.0231], ["C", "2i", 0.2641, 0.821, 0.7498], ["C", "2i", 0.331, 0.9486, 0.451], ["C", "2i", 0.365, 0.1886, 0.8651], ["C", "2i", 0.3885, 0.741, 0.6698], ["C", "2i", 0.4224, 0.8048, 0.5199], ["O", "2i", 0.0692, 0.5277, 0.6733], ["O", "2i", 0.0779, 0.2035, 0], ["O", "2i", 0.2145, 0.8451, 0.0792], ["O", "2i", 0.2599, 0.4951, 0.5011], ["O", "2i", 0.3157, 0.6313, 0.2488], ["S", "2i", 0.2478, 0.2085, 0.0319]]}}, "measured": ["Measured at an unlisted temperature: a = 8.466 Å, b = 8.981 Å, c = 9.225 Å, α = 76.53°, β = 85.01° and γ = 74.04° (Hong et al., New Journal of Chemistry, 2013; COD 7053030). The relaxed volume is 5.8% smaller. In the measured cell, the relaxed fractional coordinates put every atom but H within 0.15 Å of its measured place, and every H within 0.29 Å. A measured place of H is often rough, above all where it was found with X-rays, which hardly see H and put it too near the atom that it is bonded to."], "notes_on_the_results": {"notes": ["DFT reaches this structure both by itself and after a learned potential has taken the relaxation's first steps. No distortion of lower symmetry was looked for, except any that an order of spins or orbitals brings, so the crystal may be unstable against one.", "Its volume ends 6% smaller than in the measured structure from which it began. The calculation leaves out thermal and zero-point expansion.", "The strongest bonds, judged by their lengths, form separate ZnC₂₆O₁₀N₂H₂₄S₂ groups, and the shortest contact between those is H–O at 2.24 Å. Between atoms other than H it is C–C at 2.97 Å.", "No moments survive from a start with parallel spins.", "The band gap is indirect, from the zone-boundary point k = (0, 0.5, 0.5) to a point near k = (0.28, 0.36, 0.54). At their nearest, the two edges' k-points lie 0.27 Å⁻¹ apart. The least direct gap lies at a point near k = (0.22, 0.44, 0.49). Here k is in the reciprocal axes of the conventional cell."]}, "run_times": {"relaxation_and_ground_state": ["The learned potential PET-MAD, first guess at the structure, which DFT may not use (65 atoms): 26 s on 4 vCPUs (Intel Xeon).", "r²SCAN+rVV10 single point, 2 runs (65 atoms, 18 k-points, spin-polarised): 20 to 46 s each on 16 vCPUs.", "r²SCAN+rVV10 relaxation, 3 runs (65 atoms): from 18 s (12 k-points, 12 steps) to 52 s (18 k-points, 14 steps) on 16 vCPUs, summing to 1.7 min.", "r²SCAN+rVV10 single point with band energies, 3 runs (65 atoms, 18 k-points): from 13 s (bands at 15 k-points) to 34 s (bands at 78 k-points) on 16 vCPUs (AMD EPYC), summing to 63 s.", "Together these used 64 vCPU-minutes."]}}